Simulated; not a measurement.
{"formula": "Sr(NO3)2", "space_group": "Pa-3", "property": "electric field gradients and quadrupole couplings", "method": {"name": "r²SCAN", "program": "dft", "known_error": "In our tests on 74 crystals, 83 quadrupole couplings of various elements lay typically 10% from the measured ones, and within 25% four times in five, though small ones can be far off."}, "notes": ["The gradients are for atoms at rest. Vzz is the tensor's principal value of largest size. A coupling is the size of eQVzz/h, for the isotope's tabulated quadrupole moment Q (Stone, IAEA, INDC(NDS)-0833, 2021).", "The remaining notes are on the crystal's structure and ground state.", "The gap in r²SCAN is typically 20 to 30% too narrow, by our tests."], "structure": {"cell": {"a": 7.767}, "sites": [["Sr", "4a", 0, 0, 0], ["N", "8c", 0.3412, 0.3412, 0.3412], ["O", "24d", 0.0273, 0.7296, 0.7806]], "relaxed_in": "r²SCAN", "starting_structure": "a measured one from the Crystallography Open Database"}, "values": {"sites": {"Sr": {"Vzz_1e21_V_per_m2": -2.38, "asymmetry": 0.0, "isotope": "87Sr", "quadrupole_coupling_size_MHz": 17.6, "highest_NQR_line_MHz": 2.93}, "N": {"Vzz_1e21_V_per_m2": -0.45, "asymmetry": 0.0, "Vzz_axis": "along ⟨111⟩", "isotope": "14N", "quadrupole_coupling_size_MHz": 0.222, "highest_NQR_line_MHz": 0.167}, "O": {"Vzz_1e21_V_per_m2": 21.2, "asymmetry": 0.71, "isotope": "17O", "quadrupole_coupling_size_MHz": 13.1, "highest_NQR_line_MHz": 3.64}}}, "ground_state": {"method": "r²SCAN", "program": "dft", "energy_above_hull_meV_per_atom": 0, "magnetic_order": "none"}, "notes_on_the_results": {"notes": ["Among the atoms of N, Vzz lies along 4 different directions.", "By Löwdin's projections, N's p orbital along the axis of Vzz holds 1.15 electrons, and the two across it 0.99 each on average. These counts move charge from anions to cations, so they compare only between sites with like neighbours, and to about 0.03 electron. In our tests an imbalance of under 0.2 electron followed the gradient poorly."]}, "run_times": {"this_property": ["r²SCAN single point with electric field gradients (36 atoms, 5×5×5 k-mesh): 5 s on 16 vCPUs (AMD EPYC).", "r²SCAN single point (36 atoms, 5×5×5 k-mesh): 10 s on 16 vCPUs (AMD EPYC).", "Together these used 4.0 vCPU-minutes."]}}